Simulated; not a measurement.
{"formula": "Ca2ZnIn", "space_group": "P4/mmm", "property": "electric field gradients and quadrupole couplings", "method": {"name": "r²SCAN", "program": "dft", "known_error": "In our tests on 74 crystals, 83 quadrupole couplings of various elements lay typically 10% from the measured ones, and within 25% four times in five, though small ones can be far off."}, "notes": ["The gradients are for atoms at rest. Vzz is the tensor's principal value of largest size. A coupling is the size of eQVzz/h, for the isotope's tabulated quadrupole moment Q (Stone, IAEA, INDC(NDS)-0833, 2021).", "Spin–orbit coupling is left out, which can move the gradients at and beside In. In our tests it moved some heavy elements' by next to nothing, and Bi's in Bi₂Se₃ by over half."], "caution": "Some of these results are doubtful; see the notes after them.", "structure": {"cell": {"a": 5.365, "c": 3.692}, "sites": [["Ca", "2e", 0, 0.5, 0.5], ["Zn", "1a", 0, 0, 0], ["In", "1c", 0.5, 0.5, 0]], "relaxed_in": "r²SCAN", "starting_structure": "a calculated one from the Alexandria database"}, "values": {"sites": {"Ca": {"Vzz_1e21_V_per_m2": -1.03, "asymmetry": 0.63, "isotope": "43Ca", "quadrupole_coupling_size_MHz": 1.02, "highest_NQR_line_MHz": 0.209}, "Zn": {"Vzz_1e21_V_per_m2": -1.29, "asymmetry": 0.0, "isotope": "67Zn", "quadrupole_coupling_size_MHz": 3.8, "highest_NQR_line_MHz": 1.14}, "In": {"Vzz_1e21_V_per_m2": 6.99, "asymmetry": 0.0, "Vzz_axis": "along c", "isotope": "115In", "quadrupole_coupling_size_MHz": 130, "highest_NQR_line_MHz": 21.7}}}, "ground_state": {"method": "r²SCAN", "program": "dft", "energy_above_hull_meV_per_atom": 33, "magnetic_order": "none"}, "notes_on_the_results": {"notes": ["By Löwdin's projections, In's p orbital along the axis of Vzz holds 0.75 electrons, and the two across it 1.02 each on average. These counts move charge from anions to cations, so they compare only between sites with like neighbours, and to about 0.03 electron. In our tests such counts followed large changes of a gradient, but not always those of about 10%.", "At Ca and Zn, a coarser mesh of k-points may change the gradient by up to a quarter, or by 0.04 × 10²¹ V/m² where it is small."]}, "run_times": {"this_property": ["r²SCAN single point with electric field gradients (4 atoms, 9,450 k-points): 10 s on 16 vCPUs (AMD EPYC).", "r²SCAN single point with electric field gradients (4 atoms, 3,630 k-points): 27 s on 4 vCPUs (Intel Xeon).", "r²SCAN single point (4 atoms, 1,944 k-points): 28 s on 4 vCPUs (Intel Xeon).", "Together these used 6.3 vCPU-minutes."]}}